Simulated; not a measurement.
{"fragment": "CHCHC(C(C)(CH))CHCHC", "formula": "C9H5", "face": "Ru(10-11)", "about": "Part of a network of reactions for the thermal atomic layer deposition of Ru on itself. The slab was cut from the crystal at rev-vdW-DF2's lattice (a = 2.711, c = 4.276 Å), and is 6.5 Å thick, with its lowest 50% of atoms held. In rev-vdW-DF2 its surface energy is 10% above that of the lowest face that was tried, (0001). In rev-vdW-DF2's tests of this slab with Cl, CO and an adatom, a finer k-mesh than the energies' moved an energy of adsorption by up to 0.02 eV (1.0%), a wider cell (where the site was the same) by 0.008 eV (0.4%), and more held layers by 0.09 eV (4.8%), where the percentages are of those energies' mean size.", "method": "Plane-wave PAW DFT. rev-vdW-DF2 made the structures and vibrations, from starts that learned potentials proposed, and r²SCAN+rVV10, optB88-vdW and RPBE are single points on those structures. optB88-vdW is close kin to rev-vdW-DF2, so their agreement shows little, and RPBE has no dispersion, so it binds large fragments too weakly. A star marks what is adsorbed. Each fragment is alone in its cell on a clean face, where a film that grows is crowded and rough. Energies are electronic, with no zero-point energy unless they say so. The slab is Ru56, with its lowest 28 atoms held, in a cell of 0.93 nm² by 25 Å, with a dipole correction. Its k-mesh is 2×2 shifted for structures and 3×3 for energies, which are extrapolated from a Gaussian smearing of 0.2 eV. Each energy had a search for lower electronic states. rev-vdW-DF2's also tested for a magnet, and the other methods have spin only where it found one. Free molecules and solids were relaxed in rev-vdW-DF2 too, in cells and meshes of their own, and each method has one cutoff for them and the slab. Atoms count as bonded within 1.22 times the sum of their covalent radii plus 0.1 Å, and hollows of different stacking aren't told apart. Wavenumbers are with the slab held still, so by the reduced mass the stretch of a bond to one of its atoms is too low, by up to about half where that atom is much the lighter.", "search": "The learned potential PET-MAD relaxed 112 starts, which were made by docking it at random sites. It then tried 96 changes to the lowest. Another learned potential relaxed 144 more starts. DFT relaxed 5 of the proposed structures.", "known_errors": ["Against 9 binding energies of H, O and small molecules on Ru, Rh and Ir, derived from measurements, the mean absolute error was 0.33 eV (29% of the mean size) in rev-vdW-DF2, 0.49 (43%) in r²SCAN+rVV10, 0.33 (29%) in optB88-vdW and 0.29 (25%) in RPBE. In rev-vdW-DF2, all of them were too strong. RPBE's error is mostly that of NH₃ and two alkanes, which it binds too weakly or not at all. In rev-vdW-DF2, 7 differences between them of over 0.2 eV (0.61 on average) were 25% off, and 100% had the right sign. So rev-vdW-DF2 missed our pass mark (0.2 eV and 25%, with differences under 50% off and 85% right in sign). Trends between faces are barely tested. No measured case had a halogen, a precursor or a large ligand, or was on Mo or a compound.", "A random 75 early fragments were searched again, about three times as hard and from another seed. In rev-vdW-DF2 that found a state over 0.1 eV lower (3% of a mean formation energy) in 6 of them, by at most 0.8 eV. The larger ones among them had had about 50 to 65 starts on PET-MAD, where later ones have 112."], "first_starts_that_became_something_else_on_PET-MAD": {"cyclo[C(C)C(CHCH)CHCHCCH]*": 6, "cyclo[C(CH)C(CHCHC)CHCHC]*": 4, "CCHCHC(CHCH)CCHC*": 3, "cyclo[C(C)C(CHCHC)CHCHCH]*": 3, "others": 17}, "formation_energy_eV": {"reaction": "9 CH4(g) → CHCHC(C(C)(CH))CHCHC* + 15.5 H2(g)", "rev-vdW-DF2": 7.62, "r²SCAN+rVV10": 8.54, "optB88-vdW": 8.13, "RPBE": 11.14, "range": "3.52 eV, 40% of their mean size (0.92 eV without RPBE)", "signs": "agree"}, "in_rev-vdW-DF2": {"bonded": "C to 4 Ru (×2); C to 1 Ru (×4); C to 3 Ru; C to 2 Ru", "bonds_to_the_slab_Å": {"C1–Ru(s)": [2.08, 2.12, 2.17, 2.22], "C2–Ru(s)": [2.21], "C4–Ru(s)": [2.27], "C7–Ru(s)": [2.18], "C9–Ru(s)": [2.04, 2.18, 2.22], "C11–Ru(s)": [2.09], "C12–Ru(s)": [2.07, 2.16, 2.2, 2.22], "C13–Ru(s)": [2.08, 2.19]}, "own_bonds_Å": {"C1–C2": 1.45, "C2–C4": 1.44, "C4–C6": 1.48, "C6–C7": 1.45, "C7–C9": 1.43, "C9–H10": 1.15, "C6–C11": 1.47, "C11–C12": 1.48, "C11–C13": 1.46}, "bader_charge_e": -1.95, "bader_charges_e": {"C1": -0.54, "C2": -0.08, "C4": -0.1, "C6": -0.06, "C7": -0.08, "C9": -0.37, "C11": -0.07, "C12": -0.53, "C13": -0.36}, "work_function_eV": {"clean": 5.2, "with_it": 4.32}, "d_band_centre_of_the_bonded_atoms_when_clean_eV": -1.38, "largest_move_of_a_slab_atom_Å": 0.16, "wavenumbers_cm-1": "190 219 247 286 304 336 385 407 416 440 458 466 495 504 519 557 601 634 683 699 714 763 814 840 858 976 1022 1035 1101 1131 1143 1194 1203 1267 1307 1346 1370 2483 2937 3029 3045 3069", "poses_and_their_eV_above_it_on_the_structures_mesh": [["C to 4 Ru (×2); C to 1 Ru (×4); C to 3 Ru; C to 2 Ru", 0.0], ["C to 3 Ru; C to 1 Ru (×5); C to 2 Ru (×2); C to 4 Ru", 0.11], ["C to 4 Ru (×2); C to 1 Ru (×5); C to 2 Ru (×2)", 0.16], ["C to 4 Ru (×2); C to 1 Ru (×2); C to 2 Ru (×3)", 0.62], ["C to 2 Ru (×3); C to 1 Ru (×3); C to 4 Ru", 0.75]], "structure_Å": "C1 0.00 0.00 0.94; C2 -0.47 -0.81 2.04; H3 0.20 -1.47 2.59; C4 -1.89 -0.85 2.27; H5 -2.31 -1.65 2.89; C6 -2.70 0.36 2.02; C7 -2.02 1.63 2.17; H8 -1.22 1.69 2.92; C9 -2.41 2.79 1.44; H10 -2.04 3.77 1.91; C11 -4.13 0.31 1.70; C12 -4.79 1.37 0.91; C13 -4.85 -0.92 1.38; H14 -4.70 -1.85 1.95; Ru(s) 1.26 1.25 -0.21; Ru(s) 1.24 -1.38 -0.28; Ru(s) -1.39 -1.47 0.14; Ru(s) -1.34 1.37 0.12; Ru(s) -3.66 2.73 -0.17; Ru(s) -1.41 4.11 0.02; Ru(s) -3.68 -0.10 -0.29; Ru(s) -6.31 2.64 0.06; Ru(s) -6.26 -0.08 0.10"}, "run_times": ["a search for a fragment's poses with the learned potential PET-MAD (70 atoms): 526 s on 16 vCPUs (Intel Xeon).", "relaxations with a learned potential, and not DFT (70 atoms): 25 s on one shared H100.", "rev-vdW-DF2 relaxation of a slab, 6 runs (56 to 70 atoms): 27 to 265 s each on 16 vCPUs (AMD EPYC, Intel Xeon).", "rev-vdW-DF2 single point on a slab, with a search for lower electronic states, 3 runs (56 to 70 atoms): 19 to 386 s each on 16 vCPUs (AMD EPYC, Intel Xeon).", "r²SCAN+rVV10 single point on a slab, with a search for lower electronic states, 2 runs (56 to 70 atoms): 107 to 198 s each on 16 vCPUs (AMD EPYC, Intel Xeon).", "optB88-vdW single point on a slab, with a search for lower electronic states, 2 runs (56 to 70 atoms): 68 to 109 s each on 16 vCPUs (Intel Xeon).", "RPBE single point on a slab, with a search for lower electronic states, 2 runs (56 to 70 atoms): 29 to 41 s each on 16 vCPUs (AMD EPYC).", "rev-vdW-DF2 force constants of an adsorbate by finite differences in the DFT code, 3 runs (70 atoms): 249 to 1,252 s each on 16 vCPUs (AMD EPYC, Intel Xeon)."]}